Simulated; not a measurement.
{"formula": "HfTi3Pd2", "space_group": "P4mm", "property": "relaxed structure and formation energy", "method": {"name": "r²SCAN", "program": "dft", "known_error": "On alloys and other crystals with few anions or none in our tests, it missed measured formation enthalpies by 0.05 eV per atom and volumes by 1.5% on average. Its competing phases and elements may have used any of our builds. Put on one zero, their energies agreed within 0.13 meV per atom in nine of ten, but about one magnetic run in fifty ended in another state."}, "notes": ["A learned potential took the relaxation's first steps, and DFT finished it. No distortion of lower symmetry was looked for, except any that an order of spins or orbitals brings, so the crystal may be unstable against one.", "The values with spin–orbit coupling rest on a further run, with no atom moved. All the others leave it out.", "The hull is built from a list of measured and predicted phases of these elements, in the same method. Most of those were relaxed by a learned potential and then loosely by DFT, which in a few left the potential's cell as it was.", "In our tests the cohesive energies of 22 transition metals missed by 0.4 eV per atom on average, and a compound carries its elements' errors in proportion.", "The states at the Fermi level are averaged over about 0.1 eV.", "A label such as Ti1 counts that element's sites, in the structure's order.", "The formation energy is relative to hcp Hf, ω-Ti (lower in r²SCAN than its usual form) and fcc Pd (ferromagnetic in r²SCAN, unlike the real metal; the moments lower that metal by about 10 meV per Pd atom).", "Our list of phases has no other structure of this formula, so none was compared."], "structure": {"cell": {"a": 3.134, "c": 10.247}, "sites": [["Hf", "1a", 0, 0, 0], ["Ti", "1a", 0, 0, 0.3346], ["Ti", "1b", 0.5, 0.5, 0.4994], ["Ti", "1b", 0.5, 0.5, 0.8144], ["Pd", "1a", 0, 0, 0.6562], ["Pd", "1b", 0.5, 0.5, 0.1803]], "relaxed_in": "r²SCAN", "before_relaxation": {"source": "a calculated one from the Open Quantum Materials Database", "space_group": "P4mm", "cell": {"a": 3.139, "c": 10.171}, "sites": [["Hf", "1a", 0, 0, 0], ["Ti", "1a", 0, 0, 0.3364], ["Ti", "1b", 0.5, 0.5, 0.4996], ["Ti", "1b", 0.5, 0.5, 0.8151], ["Pd", "1a", 0, 0, 0.6563], ["Pd", "1b", 0.5, 0.5, 0.1809]]}}, "values": {"formation_energy_eV_per_atom": -0.456, "energy_above_hull_meV_per_atom": 13, "cohesive_energy_eV_per_atom": 5.22, "band_gap_eV": 0.0, "states_at_fermi_level_per_eV_per_atom": 0.61, "unenhanced_sommerfeld_coefficient_mJ_per_K2_per_mol_of_atoms": 1.45, "density_g_per_cm3": 8.83, "volume_Å3_per_atom": 16.77, "magnetic_order": "none", "formation_energy_with_spin_orbit_eV_per_atom": -0.456, "band_gap_with_spin_orbit_eV": 0.0, "states_at_fermi_level_with_spin_orbit_per_eV_per_atom": 0.62, "dimensions_of_bonding": 3, "is_polar": true, "nearest_neighbours_Å": {"Ti–Pd": 2.72, "Hf–Pd": 2.88}, "neighbours": {"Hf": "4 Pd at 2.88 Å, 5 Ti (4 at 2.92 and 1 at 3.43 Å) and 4 Hf at 3.13 Å", "Ti1": "4 Pd at 2.72 Å, 8 Ti (4 at 2.79 and 4 at 3.13 Å) and 1 Hf at 3.43 Å [1 more Pd at 3.30 Å]", "Ti2": "5 Pd (4 at 2.74 and 1 at 3.27 Å) and 9 Ti (4 at 2.79, 4 at 3.13 and 1 at 3.23 Å)", "Ti3": "4 Pd at 2.75 Å, 4 Hf at 2.92 Å and 5 Ti (4 at 3.13 and 1 at 3.23 Å)", "Pd1": "8 Ti (4 at 2.74 and 4 at 2.75 Å) and 4 Pd at 3.13 Å", "Pd2": "5 Ti (4 at 2.72 and 1 at 3.27 Å), 4 Hf at 2.88 Å and 4 Pd at 3.13 Å"}, "lowest_mixture_of_other_formulas": [{"formula": "Ti2Pd", "space_group": "I4/mmm", "share_of_atoms": 0.75, "formation_energy_eV_per_atom": -0.453, "structure_is_from": "the Materials Project"}, {"formula": "Hf2Pd", "space_group": "I4/mmm", "share_of_atoms": 0.25, "formation_energy_eV_per_atom": -0.514, "structure_is_from": "the Materials Project"}], "energy_above_that_mixture_meV_per_atom": 13}, "notes_on_the_results": {"notes": ["No lower state came from starting with parallel or opposed spins."]}, "run_times": {"relaxation_and_ground_state": ["The learned potential PET-MAD, first guess at the structure, which DFT may not use (6 atoms): 10 s on 4 vCPUs (AMD EPYC).", "r²SCAN single point, 13 runs: from 9 s (6 atoms, 324 k-points, light settings) to 69 s (12 atoms, 200 k-points, spin-polarised, light settings) on 4 vCPUs (AMD EPYC), summing to 4.9 min.", "r²SCAN relaxation (6 atoms, 392 k-points, 6 steps): 32 s on 4 vCPUs (AMD EPYC).", "r²SCAN single point with band energies (6 atoms, 486 k-points, bands at 207 k-points): 27 s on 4 vCPUs (AMD EPYC).", "r²SCAN single point with density of states (6 atoms, 243 k-points, 1,944-point k-mesh for the density of states): 21 s on 4 vCPUs (AMD EPYC).", "r²SCAN+SOC single point with density of states (6 atoms, 243 k-points, 1,944-point k-mesh for the density of states): 21 s on 16 vCPUs (AMD EPYC).", "Together these used 31 vCPU-minutes."]}}